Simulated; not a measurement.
{"film": "amorphous In–Ga–Zn oxide (In:Ga:Zn = 1:3:2)", "defect": "one added H", "method": "Plane-wave PAW DFT in VASP 6.6.1, with the potentials In_d, Ga_d_GW, Zn, O and H, at 450 eV, in a periodic amorphous cell of about 72 metal atoms, made self-consistent at the one k-point (¼, ¼, ¼). Each run begins with a rough one in PBEsol, which in a charged cell gives a BRMIX warning, as it starts from neutral atoms. Every run is a single point at a structure that r²SCAN relaxed in our DFT code, in a cell that a learned potential had quenched. A defect's structure is a minimum from a search about one site. It needn't be the lowest there, nor its charge the stable one. The cell has one defect for about 100 O, and a uniform background cancels any charge. Its O are matched to the perfect film's by the least movement, which also names any vacant site, and a distance from the defect is from the nearest of that site and its H. r²SCAN and LAK are meta-GGAs, and HSE06 is a screened hybrid. A quadrupole coupling, as NMR sees it, is C_Q = eQV_zz/h, where V_zz is the largest principal value in size of the electric field gradient at the nucleus, with the atoms at rest and no spin. η is that tensor's asymmetry, from 0 to 1, and near 1 the sign of C_Q means little. Q is 2.85783 for ²H, −25.58 for ¹⁷O, 772 for ¹¹⁵In, 107 for ⁷¹Ga and 122 for ⁶⁷Zn, in mb (Pyykkö, Mol. Phys. 116, 1328, 2018), the last good to 8%. The cores are frozen, so their polarisation is left out. The atoms described are any H, any hydroxyl's O, the nearest metal to any H on metal and, where electrons are trapped, the nearby metal or pair of metals whose spheres gain most s electrons in r²SCAN. Beside an H, those must also match the metals that hold the electrons in our DFT code. If that leaves no O or no metal, the most changed one is added, which is that within 4 Å whose 1s level the defect moves most, up or down. In, Ga and Zn count as bonded to O within 2.65, 2.35 and 2.5 Å, and to H within 2.45, 2.2 and 2.25, and H to O within 1.3.", "film's_making": "The film is modelled by 8 cubic, periodic and stoichiometric cells of 168 atoms, with no surface and no hydrogen of their own. A learned potential cooled each from a melt, at 10 K/ps from 1,900 to 700 K, at no pressure. r²SCAN relaxed the cells to zero pressure, though a cube keeps a shear stress of about 1 GPa, and aged them: it put a vacancy (neutral, and +2) or a proton at each O, or a hydride beside each metal atom, relaxed, undid that and relaxed again, and kept any form that was over 0.04 eV lower with no O–O or metal–metal bond. A wider search can still find lower ones. A sputtered or ALD film isn't made so, and its structure may differ.", "known_errors": "Against PySCF's r²SCAN with all electrons in 11 small molecules, the gradients at In, Ga and Zn were on average 10 to 12% too small with the usual potentials, and 2 to 4% with semicore ones, which free the next s and p shells. With either they were about 4% too small at O, and 3% too large at H. In four cells of amorphous InGaZnO₄, semicore potentials raised In's by 10%, Ga's by 9% and Zn's by 4%. No value here is corrected for that. In five defects' cells with the usual potentials, a cutoff of 600 eV or four k-points moved an element's in r²SCAN by under 1% on average. No larger cell was tried, and no second code has repeated a film.", "lab_check": "Against seven measured couplings of Zn, Ga and O in crystalline oxides and hydroxides, r²SCAN's median miss was 20%, which misses our bar of 15%, LAK's 20% and HSE06's 18%. r²SCAN's were 20 to 26% too small at three Ga, 43% at the one Zn, and up to 17% too large at three O. With semicore potentials, which we tried afterwards, its median miss was 18%. We found none at In or H, or in a film.", "series": "Quadrupole couplings: added H atoms in amorphous In–Ga–Zn oxide (In:Ga:Zn = 1:3:2)", "cell": {"name": "cell 2, site 142", "atoms_with_no_defect": "In12 Ga36 Zn24 O96", "side_Å": 12.81, "film's_density_g/cm³": 5.48}, "charge": "−1", "hydrogen_is": "a hydroxyl", "atoms_within_4_Å_of_the_defect_or_described_below,_by_their_numbers_in_this_cell,_xyz_in_Å": "H 168: 0.00 0.00 0.00; O 109: -0.98 -0.10 -0.03; O 136: 1.77 0.13 -0.49; Zn 61: -1.84 1.74 -0.20; O 142: 1.30 -1.27 1.99; In 11: 1.72 -2.08 -0.20; Ga 20: 1.59 0.56 -2.27; In 1: -2.18 -0.60 1.73; In 4: -2.01 -1.55 -1.53; O 128: -0.46 -2.92 -1.07; O 147: -0.59 3.07 0.31; O 91: 0.32 1.82 -2.81; O 145: -1.05 -0.65 -3.13; Zn 68: 3.10 1.49 0.21; O 75: -1.15 -2.40 2.21; O 105: 1.68 1.94 2.38; O 111: -2.65 1.27 -1.93; Ga 45: 1.04 3.17 1.14; O 160: -1.68 1.07 2.95; O 100: -3.34 1.22 1.01; O 126: 1.75 -1.11 -3.07; O 132: -3.33 -1.66 0.14; Ga 30: -1.33 1.15 -3.34; O 104: 2.27 3.12 -0.24; Zn 67: -0.55 -3.77 0.74; Ga 42: 0.28 -2.01 3.32; Ga 22: 3.02 -0.77 2.36", "about_this_form": ["Its H is bonded as at charge +1, and metals nearby trap the two further electrons. Except in Ga-rich films with no In, such forms nearly always lie over their site's form at +1 in HSE06, even with the Fermi level at the conduction edge.", "The film doesn't go back once this defect is undone, so its changes include a lasting rearrangement."], "nuclei": [{"nucleus": "²H of atom 168", "is": "a hydroxyl's H", "neighbours_(and_how_many_O_each_metal_has)": "nearest O at 0.986 and 1.85 Å; its O has Zn at 2.04 Å (4 O), In at 2.19 Å (6 O), In at 2.33 Å (5 O)", "C_Q_MHz": {"r²SCAN": 0.23, "LAK": 0.229, "HSE06": 0.231}, "η": {"r²SCAN": 0.03, "LAK": 0.03, "HSE06": 0.03}}, {"nucleus": "¹⁷O of atom 109", "is": "a hydroxyl's O", "neighbours_(and_how_many_O_each_metal_has)": "Zn at 2.04 Å (4 O), In at 2.19 Å (6 O), In at 2.33 Å (5 O); H at 0.986 Å", "from_the_defect_Å": 0.99, "in_the_perfect_film": "Zn at 2.02 Å (4 O), In at 2.18 Å (6 O), In at 2.22 Å (5 O), In at 2.23 Å (5 O)", "moved_from_there_Å": 0.26, "in_the_perfect_film_in_r²SCAN": {"C_Q_MHz": -2.17, "η": 0.76}, "C_Q_MHz": {"r²SCAN": -5.45, "LAK": -5.65, "HSE06": -5.52}, "η": {"r²SCAN": 0.15, "LAK": 0.14, "HSE06": 0.16}}, {"nucleus": "¹¹⁵In of atom 11", "is": "a metal with a share of the trapped electrons", "neighbours": "O at 2.23, 2.37, 2.50 and 2.50 Å; nearest metal Zn at 2.98 Å", "from_the_defect_Å": 2.7, "in_the_perfect_film": "O at 2.09, 2.12, 2.21, 2.21 and 2.23 Å; nearest metal Zn at 3.08 Å", "moved_from_there_Å": 0.93, "s_electrons_gained_in_r²SCAN": 0.35, "in_the_perfect_film_in_r²SCAN": {"C_Q_MHz": 239, "η": 0.29}, "C_Q_MHz": {"r²SCAN": -262, "LAK": -271, "HSE06": -279}, "η": {"r²SCAN": 0.19, "LAK": 0.17, "HSE06": 0.21}}], "other_atoms_within_4_Å": {"columns": "the atom (and its neighbours), its distance from the defect in Å, C_Q in MHz in the perfect film in r²SCAN, the same here in r²SCAN, LAK and HSE06, and η here in r²SCAN", "rows": ["O 136 (InGaZn) 1.85 5.32 3.49 3.25 3.63 0.37", "Zn 61 (4 O) 2.54 -19.7 -20.1 -20.5 -21.1 0.65", "O 142 (InGa2) 2.69 5.37 4.18 3.86 4.38 0.60", "Ga 20 (4 O) 2.82 -12.2 -13.6 -13.6 -14.1 0.92", "In 1 (6 O) 2.85 117 115 114 121 0.69", "In 4 (5 O) 2.97 331 256 254 266 0.50", "O 128 (In2GaZn) 3.15 -3.17 3.64 3.49 3.87 0.60", "O 147 (GaZn2) 3.15 5.06 5.18 4.80 5.36 0.96", "O 91 (InGa2) 3.36 4.84 4.47 4.14 4.70 0.27", "O 145 (InGa2) 3.37 4.91 4.97 4.54 5.22 0.15", "Zn 68 (4 O) 3.45 -27.8 -30.2 -30.5 -31.1 0.71", "O 75 (InGaZn2) 3.46 1.81 1.78 1.65 1.91 0.26", "O 105 (InGaZn) 3.50 4.90 4.90 4.68 5.07 0.60", "O 111 (Ga2Zn) 3.52 3.82 3.97 3.75 4.09 0.49", "Ga 45 (4 O) 3.52 -13.0 -11.0 -11.1 -11.7 0.35", "O 160 (In2Ga) 3.56 5.86 5.84 5.44 6.08 0.43", "O 100 (InGaZn2) 3.70 -3.36 -3.41 -3.28 -3.45 0.88", "O 126 (Ga2Zn) 3.70 3.91 5.32 4.96 5.53 0.26", "O 132 (In2Zn2) 3.72 2.64 2.50 2.38 2.55 0.67", "Ga 30 (4 O) 3.77 -22.2 -22.9 -22.9 -24.0 0.76", "O 104 (Ga2Zn) 3.87 5.27 5.33 4.97 5.53 0.62", "Zn 67 (4 O) 3.88 15.8 16.9 17.3 17.5 0.74", "Ga 42 (4 O) 3.89 13.2 -14.1 -14.1 -14.9 0.66", "Ga 22 (4 O) 3.91 19.5 26.2 26.3 27.2 0.21"]}, "run_times": ["r²SCAN ground state, with core levels and field gradients, in VASP, 2 runs (168 to 169 atoms): 654 to 660 s each on 16 vCPUs (AMD EPYC, Intel Xeon).", "LAK ground state, with core levels and field gradients, in VASP (169 atoms): 990 s on 16 vCPUs (AMD EPYC).", "HSE06 ground state, with core levels and field gradients, in VASP (169 atoms): 2,783 s on 16 vCPUs (Intel Xeon)."]}